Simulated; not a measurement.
{"formula": "Mg30CdZnO32", "space_group": "P4/mmm", "property": "spin–orbit splittings at the band edges", "method": {"name": "r²SCAN with spin–orbit coupling", "program": "dft", "known_error": "In our tests on 11 semiconductors with no atom heavier than tellurium, r²SCAN's split-off energies were typically 5% under the measured ones (in Carrier and Wei, arXiv:cond-mat/0403409), while its gaps are usually too narrow, and its spin splittings have had only one test against measurement (Sakano et al., arXiv:1205.3005)."}, "notes": ["The bands, and so the gap, were made self-consistent with spin–orbit coupling, with no atom moved.", "The crystal has an inversion, which with time reversal keeps every level twofold, so no band's spins are split.", "But for a few atoms, the crystal's cell is nearly 32 copies of a smaller one. The smaller cell's bands and phonon branches are folded into this one's zone, so a gap may be direct, or a state or mode lie at Γ, only by that folding.", "The remaining notes are on the crystal's structure and ground state.", "The gap in r²SCAN is typically 20 to 30% too narrow, by our tests."], "values": {"r²SCAN_gap_without_the_coupling_eV": 4.76, "r²SCAN_gap_with_the_coupling_eV": 4.75, "valence_top_at": "Z", "conduction_bottom_at": "Γ", "valence_spin_splitting_meV": 0, "valence_spin_splitting_coefficient_α_eV_Å": 0, "conduction_spin_splitting_meV": 0, "conduction_spin_splitting_coefficient_α_eV_Å": 0}, "structure": {"cell": {"a": 8.455, "c": 8.458}, "sites": [["Mg", "1a", 0, 0, 0], ["Mg", "1c", 0.5, 0.5, 0], ["Mg", "2e", 0, 0.5, 0.5], ["Mg", "2f", 0, 0.5, 0], ["Mg", "4j", 0.2502, 0.2502, 0], ["Mg", "4k", 0.2524, 0.2524, 0.5], ["Mg", "8s", 0.2524, 0, 0.2477], ["Mg", "8t", 0.2503, 0.5, 0.2498], ["Cd", "1b", 0, 0, 0.5], ["Zn", "1d", 0.5, 0.5, 0.5], ["O", "2g", 0, 0, 0.2364], ["O", "2h", 0.5, 0.5, 0.2463], ["O", "4i", 0, 0.5, 0.248], ["O", "4l", 0.2519, 0, 0], ["O", "4m", 0.2635, 0, 0.5], ["O", "4n", 0.2503, 0.5, 0], ["O", "4o", 0.2492, 0.5, 0.5], ["O", "8r", 0.2499, 0.2499, 0.2505]], "relaxed_in": "r²SCAN", "starting_structure": "a calculated one from the Materials Project"}, "ground_state": {"method": "r²SCAN", "program": "dft", "energy_above_hull_meV_per_atom": 17, "magnetic_order": "none"}, "notes_on_the_results": {"notes": ["Without the coupling, neither edge is a threefold level that lies clear of the other bands, so no split-off energy is given."]}, "run_times": {"this_property": ["r²SCAN+SOC single point with band energies (64 atoms, 3×3×3 k-mesh, with a search for the band edges over many further k-points): 30 s on 16 vCPUs (AMD EPYC)."]}}